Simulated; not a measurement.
{"formula": "RbKReH9", "space_group": "Pnma", "property": "refractive index and optical absorption", "method": {"name": "r²SCAN by independent particles, moved to HSE06's gap, without excitons, local fields, phonons or spin–orbit coupling", "program": "dft", "known_error": "In our tests on 54 crystals with direct gaps over 1.2 eV, it missed the refractive index measured below the gap by 3% on average, while Abbe numbers were about a quarter too high, and absorption near the edge was often only half the measured."}, "notes": ["If p, d or f levels of Re form a band edge, spin–orbit coupling mixes them, which can brighten a weak or forbidden transition, though not one that parity forbids.", "The onsets share the error of HSE06's gap. In our tests on 19 crystals other than halides to which it gave over 6 eV, HSE06 missed the measured gap, mostly an edge of absorption, by 0.65 eV on average, and was usually too narrow.", "Coordinates of k are in the reciprocal axes of the conventional cell.", "The remaining notes are on the crystal's structure and ground state.", "The gap in r²SCAN is typically 20 to 30% too narrow, by our tests."], "caution": "Some of these results are doubtful; see the notes after them.", "values": {"refractive_index_at_long_wavelengths": 1.69, "electronic_permittivity": 2.87, "refractive_index_at_589_nm": 1.72, "refractive_index_at_589_nm_by_polarisation": {"along a": 1.72, "along b": 1.71, "along c": 1.72}, "birefringence_at_long_wavelengths": 0.007, "birefringence_at_589_nm": 0.007, "abbe_number": 39, "onset_of_direct_absorption_at_1_per_μm_eV": 6.33, "onset_above_band_gap_eV": 0.04, "onset_of_direct_absorption_at_10_per_μm_eV": 6.62, "direct_absorption_at_589_nm_per_μm": 0, "efficiency_of_an_ideal_solar_cell_0.5_μm_thick_by_direct_absorption_percent": 0.0}, "structure": {"cell": {"a": 9.423, "b": 5.678, "c": 11.677}, "sites": [["Rb", "4c", 0.1355, 0.25, 0.0706], ["K", "4c", 0.0422, 0.25, 0.6608], ["Re", "4c", 0.2396, 0.25, 0.3751], ["H", "4c", 0.0644, 0.25, 0.3546], ["H", "4c", 0.3154, 0.25, 0.5054], ["H", "4c", 0.3417, 0.25, 0.2584], ["H", "8d", 0.1341, 0.537, 0.8803], ["H", "8d", 0.1605, 0.0411, 0.4583], ["H", "8d", 0.1904, 0.0336, 0.2834]], "relaxed_in": "r²SCAN", "starting_structure": "a guess, made by putting other elements into another crystal's structure, and relaxing or resizing it with learned potentials"}, "ground_state": {"method": "r²SCAN", "program": "dft", "energy_above_hull_meV_per_atom": 10, "magnetic_order": "none"}, "notes_on_the_results": {"notes": ["Every transition is moved up by 0.74 eV, which makes the least direct gap 6.31 eV, as in HSE06. The band gap in HSE06 is 6.29 eV, and without phonons nothing is absorbed between the two.", "The transition across r²SCAN's least direct gap, at a point near k = (0, 0.3, 0), is weak: its Kane energy 2|p|²/m is 0.15 eV, as a mean over polarisations (0.12 along a, 0.32 along b and 0.00 along c). That is summed over the 2 transitions within about 0.03 eV of the lowest. The first transition at that point whose mean Kane energy is 1 eV or more lies 0.81 eV higher.", "The polarisations' onsets lie close together: their spread, from where one reaches 1 per μm to where all do, is 0.02 eV.", "Up to 13 eV, the mean ε₂, smoothed by 0.1 eV, has peaks of 4.6 at 8.1 eV and 4.4 at 8.8 eV.", "Spin–orbit coupling, which is left out, narrows the least direct gap by 0.12 eV, and may move the onsets by as much."]}, "run_times": {"this_property": ["HSE06 single point with band energies (48 atoms, 8 k-points, bands at 8 k-points): 23 s on 16 vCPUs (AMD EPYC).", "r²SCAN single point with independent-particle optics (48 atoms, 45 k-points, 250 bands, k·p interpolation between the k-points): 32 s on 16 vCPUs (AMD EPYC).", "r²SCAN single point with independent-particle optics (48 atoms, 45 k-points, 1 k-point for the optics, 115 empty bands): 14 s on 16 vCPUs (AMD EPYC).", "Together these used 18 vCPU-minutes."]}}